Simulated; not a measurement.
{"material": "Ta₅B₆ on GaSb(110)", "family": "metallic compounds on III–V and II–VI semiconductors", "design": {"semiconductor": "GaSb", "face": "(110)", "contact": "Ta5B6"}, "name": "Ta₅B₆ on GaSb(110)", "semiconductor": "GaSb", "semiconductor_face": "(110)", "contact": "Ta5B6", "contact_structure": "relaxed from COD 1511648", "contact_space_group": "Cmmm", "spin": "none, so any magnetic order is left out", "terminating_element": null, "segregated_element": null, "method": "Periodic cells of alternating semiconductor and contact, each with two interfaces and its own orientation of the contact, which takes the strain. The learned potential PET-MAD chose each cell's endings and arrangement. Our DFT code then relaxed all but the semiconductor's middle in r²SCAN (PAW, 480 eV). A barrier joins r²SCAN's Fermi level to the bulk's HSE06 band edges through the electrostatic potential in that middle, with spin–orbit coupling in the valence edge. It and the interface energy are means of the cell's two interfaces. The interface energy is against the bulk semiconductor and the strained contact, whose strain energy is the learned potential's, at the chemical potentials given, which are in the middle of any range that is left free, and against the pure element for any added atoms. That with no reservoir has each cell at the potentials that favour it least, of those that the two crystals allow. A relaxation has settled once its forces are under 0.12 eV/Å and the next step promises under 0.03 eV, or once they are under 0.35 eV/Å and two steps have gained under 0.03 eV.", "check_against_measurements": {"summary": "This method failed its comparison with measurements on such contacts. Against 47 published barriers of cleanly laid contacts on III–V crystals, nearly all pure metals and two on an antimony-covered face, it was 0.30 eV off (root mean square), and 0.19 eV too low on average. The difference between two contacts on one crystal was 0.22 eV off, which is worse than the 0.17 eV of predicting none, though the difference between two semiconductors under one metal did beat that. These compounds, the ordered alloys and interface energies are unchecked. So these values are this method's, and aren't known to be a real contact's.", "properties": {}}, "notes": ["with one cell, the barrier is that of the arrangement found, and another search could give a different one", "every interface is clean and at 0 K; the search lets the outer 3 to 4 Å of each crystal mix, which for a reactive metal can take up most or all of the contact, as that may be only 11 Å thick", "the search is short and can miss the lowest arrangement, and the barriers have no image lowering or band bending", "the k-mesh is shifted to leave out the zone's centre, so states at a band's very edge aren't sampled; a negative barrier means that the Fermi level lies in the band, and its size is rough", "VASP supplied the band edges' small steps from the k-mesh to the true extrema, and the spin–orbit shift"], "caution": "Some of these results are doubtful; see the notes after them.", "electron_barrier_eV": 0.14, "hole_barrier_eV": 0.4, "hse06_band_gap_eV": 0.54, "interface_energy_J_per_m2": 1.54, "interface_energy_with_no_reservoir_J_per_m2": 2.39, "values_are": "means over the cells", "cells_without_a_result": 0, "barrier_standard_error_eV": 0.14, "barrier_standard_error_is": "from the 0.14 eV by which such a contact's cells usually scatter", "chemical_potentials_against_the_elements_eV": {"Ga": -0.23, "Sb": -0.23, "Ta": -0.93, "B": -0.78}, "cells": [{"contact_face": "(010)", "contact_strains_percent": [-1.1, -2.5], "area_angstrom2": 79.8, "formula": "B48Ga46Sb42Ta48", "electron_barrier_eV": 0.14, "hole_barrier_eV": 0.4, "interface_energy_J_per_m2": 1.54, "k_mesh": [4, 2, 1], "largest_force_eV_per_angstrom": 0.059, "relaxation_settled": true, "thickest_mixed_layer_angstrom": 0.0, "contact_atoms": 96, "contact_atoms_over_3.6_angstrom_from_the_semiconductors": 64, "structure_from_the_learned_potential": {"lattice_angstrom": [[0.0, 6.132, 0.0], [-13.008, 0.0, 0.0], [-6.503, -1.548, 44.132]], "species": ["Ta", "Ta", "Ta", "Ta", "Ta", "Ta", "Ta", "Ta", "B", "B", "B", "B", "B", "B", "B", "B", "B", "B", "B", "B", "B", "B", "B", "B", "Ta", "Ta", "Ta", "Ta", "Ta", "Ta", "Ta", "Ta", "Ga", "Ga", "Ga", "Ga", "Ga", "Sb", "Sb", "Sb", "Sb", "Sb", "Sb", "Ga", "Ga", "Ga", "Sb", "Ga", "Sb", "Sb", "Ga", "Ga", "Sb", "Sb", "Sb", "Ga", "Ga", "Ga", "Sb", "Sb", "Sb", "Ga", "Ga", "Ga", "Sb", "Sb", "Sb", "Ga", "Ga", "Ga", "Sb", "Sb", "Sb", "Ga", "Ga", "Ga", "Sb", "Sb", "Sb", "Ga", "Ga", "Ga", "Sb", "Sb", "Sb", "Ga", "Ga", "Ga", "Sb", "Sb", "Sb", "Ga", "Ga", "Ga", "Ga", "Ga", "Ga", "Sb", "Sb", "Sb", "Ga", "Ga", "Sb", "Sb", "Ga", "Sb", "Ga", "Ga", "Ga", "Sb", "Sb", "Sb", "Sb", "Sb", "Sb", "Ga", "Ga", "Ga", "Ga", "Ga", "Ta", "Ta", "Ta", "Ta", "Ta", "Ta", "Ta", "Ta", "B", "B", "B", "B", "B", "B", "B", "B", "B", "B", "B", "B", "B", "B", "B", "B", "Ta", "Ta", "Ta", "Ta", "Ta", "Ta", "Ta", "Ta", "Ta", "Ta", "Ta", "Ta", "Ta", "Ta", "Ta", "Ta", "B", "B", "B", "B", "B", "B", "B", "B", "B", "B", "B", "B", "B", "B", "B", "B", "Ta", "Ta", "Ta", "Ta", "Ta", "Ta", "Ta", "Ta"], "cartesian_positions_angstrom": [[-12.459, 2.085, -18.963], [-9.201, 2.085, -18.963], [-2.702, 5.152, -18.96], [-5.949, 5.152, -18.96], [-12.451, 5.151, -18.955], [-9.209, 5.151, -18.955], [-5.945, 2.084, -18.932], [-2.706, 2.084, -18.932], [-7.578, 3.618, -18.185], [-1.07, 0.55, -18.184], [-1.072, 3.617, -18.184], [-7.58, 0.55, -18.184], [-10.829, 3.616, -18.167], [-10.83, 0.551, -18.168], [-4.325, 3.617, -18.148], [-4.325, 0.55, -18.144], [-1.066, 5.148, -17.255], [-7.582, 5.149, -17.255], [-4.324, 5.149, -17.239], [-10.829, 2.084, -17.236], [-7.575, 2.084, -17.225], [-1.074, 2.084, -17.224], [-10.829, 5.146, -17.199], [-4.324, 2.081, -17.174], [-9.189, 3.593, -16.371], [-12.469, 3.591, -16.37], [-9.198, 0.576, -16.373], [-12.463, 0.577, -16.372], [-5.969, 3.645, -16.357], [-2.68, 3.644, -16.356], [-2.672, 0.52, -16.352], [-5.979, 0.52, -16.353], [-4.325, 2.076, -14.817], [-10.829, 5.171, -14.804], [-7.547, 2.086, -14.606], [-1.102, 2.082, -14.605], [-10.824, 2.143, -14.595], [-4.325, 5.166, -14.379], [-0.873, 5.139, -14.339], [-7.776, 5.144, -14.339], [-10.833, 1.384, -11.97], [-2.095, 1.711, -11.965], [-6.564, 1.715, -11.966], [-4.331, 0.24, -11.903], [-8.557, 6.124, -11.81], [-0.102, 6.122, -11.812], [-4.333, 4.682, -9.811], [-10.836, 2.997, -9.815], [-8.682, 4.551, -9.728], [-12.99, 4.55, -9.728], [-2.184, 3.123, -9.73], [-6.48, 3.123, -9.728], [-2.174, 1.536, -7.599], [-10.837, 1.531, -7.597], [-6.493, 1.535, -7.598], [-4.333, 6.134, -7.586], [-13.002, 6.137, -7.583], [-8.672, 6.137, -7.582], [0.0, 4.599, -5.42], [-8.672, 4.599, -5.42], [-4.336, 4.599, -5.42], [-10.84, 3.066, -5.42], [-6.504, 3.066, -5.42], [-2.168, 3.066, -5.42], [-10.84, 1.533, -3.252], [-6.504, 1.533, -3.252], [-2.168, 1.533, -3.252], [-8.672, 0.0, -3.252], [-4.336, 0.0, -3.252], [0.0, 0.0, -3.252], [-8.672, 4.599, -1.084], [-4.336, 4.599, -1.084], [0.0, 4.599, -1.084], [-6.504, 3.066, -1.084], [-2.168, 3.066, -1.084], [-10.84, 3.066, -1.084], [-6.504, 1.533, 1.084], [-2.168, 1.533, 1.084], [-10.84, 1.533, 1.084], [-4.336, 0.0, 1.084], [0.0, 0.0, 1.084], [-8.672, 0.0, 1.084], [-4.336, 4.599, 3.252], [0.0, 4.599, 3.252], [-8.672, 4.599, 3.252], [-2.168, 3.066, 3.252], [-10.84, 3.066, 3.252], [-6.504, 3.066, 3.252], [-2.168, 1.533, 5.42], [-10.84, 1.533, 5.42], [-6.504, 1.533, 5.42], [0.0, 0.0, 5.42], [-8.672, 0.0, 5.42], [-4.336, 0.0, 5.42], [-6.502, 3.068, 7.584], [-2.171, 3.069, 7.583], [-10.841, 3.064, 7.588], [-8.682, 4.599, 7.598], [-4.337, 4.594, 7.595], [-13.0, 4.6, 7.599], [-8.692, 0.048, 9.732], [-12.992, 0.052, 9.732], [-6.491, 1.476, 9.727], [-2.184, 1.48, 9.727], [-4.336, 6.058, 9.813], [-10.841, 1.606, 9.812], [-6.607, 3.05, 11.809], [-2.066, 3.049, 11.813], [-10.838, 3.299, 11.901], [-0.071, 4.765, 11.97], [-8.6, 4.767, 11.973], [-4.336, 4.446, 11.972], [-1.276, 2.052, 14.326], [-7.37, 2.052, 14.328], [-10.827, 2.083, 14.368], [-4.312, 5.178, 14.594], [-1.032, 5.135, 14.601], [-7.605, 5.133, 14.602], [-4.319, 2.076, 14.808], [-10.823, 5.132, 14.825], [-9.175, 3.571, 16.349], [-12.479, 3.572, 16.35], [-9.183, 0.567, 16.357], [-12.471, 0.566, 16.358], [-5.957, 3.628, 16.368], [-5.964, 0.511, 16.371], [-2.688, 3.628, 16.37], [-2.682, 0.511, 16.373], [-10.827, 5.134, 17.177], [-4.323, 2.067, 17.197], [-7.578, 5.136, 17.225], [-1.068, 5.136, 17.228], [-4.324, 5.136, 17.234], [-10.828, 2.069, 17.242], [-7.57, 2.069, 17.257], [-1.076, 2.069, 17.258], [-10.828, 3.603, 18.146], [-10.828, 0.537, 18.15], [-4.324, 3.603, 18.166], [-4.324, 0.535, 18.166], [-7.574, 3.603, 18.184], [-7.576, 0.537, 18.186], [-1.074, 3.603, 18.185], [-1.072, 0.537, 18.187], [-9.21, 5.135, 18.932], [-12.448, 5.135, 18.933], [-5.945, 2.07, 18.953], [-2.704, 2.07, 18.953], [-9.205, 2.071, 18.96], [-12.452, 2.071, 18.961], [-5.954, 5.135, 18.962], [-2.696, 5.135, 18.962], [-7.578, 3.603, 20.799], [-4.324, 3.602, 20.798], [-1.069, 3.603, 20.799], [-10.828, 3.604, 20.799], [-7.578, 0.536, 20.797], [-4.324, 0.537, 20.798], [-1.069, 0.536, 20.798], [-10.828, 0.535, 20.796], [-9.202, 5.136, 21.555], [-5.951, 5.136, 21.555], [-2.696, 5.136, 21.556], [-12.453, 5.136, 21.555], [-9.203, 2.069, 21.557], [-5.951, 2.069, 21.555], [-2.696, 2.069, 21.555], [-12.452, 2.069, 21.557], [-9.203, 3.603, 22.577], [-5.951, 3.602, 22.577], [-2.696, 3.602, 22.577], [-12.453, 3.603, 22.577], [-9.203, 0.536, 22.578], [-5.951, 0.537, 22.577], [-2.697, 0.537, 22.577], [-12.453, 0.536, 22.578], [-7.578, 5.136, 23.333], [-4.324, 5.136, 23.333], [-1.07, 5.136, 23.333], [-10.828, 5.137, 23.335], [-7.578, 2.069, 23.334], [-4.324, 2.07, 23.333], [-1.069, 2.069, 23.334], [-10.828, 2.068, 23.336]]}, "structure_relaxed_in_r2scan": {"lattice_angstrom": [[0.0, 6.132, 0.0], [-13.008, 0.0, 0.0], [-6.495, -1.476, 44.239]], "species": ["Ta", "Ta", "Ta", "Ta", "Ta", "Ta", "Ta", "Ta", "B", "B", "B", "B", "B", "B", "B", "B", "B", "B", "B", "B", "B", "B", "B", "B", "Ta", "Ta", "Ta", "Ta", "Ta", "Ta", "Ta", "Ta", "Ga", "Ga", "Ga", "Ga", "Ga", "Sb", "Sb", "Sb", "Sb", "Sb", "Sb", "Ga", "Ga", "Ga", "Sb", "Ga", "Sb", "Sb", "Ga", "Ga", "Sb", "Sb", "Sb", "Ga", "Ga", "Ga", "Sb", "Sb", "Sb", "Ga", "Ga", "Ga", "Sb", "Sb", "Sb", "Ga", "Ga", "Ga", "Sb", "Sb", "Sb", "Ga", "Ga", "Ga", "Sb", "Sb", "Sb", "Ga", "Ga", "Ga", "Sb", "Sb", "Sb", "Ga", "Ga", "Ga", "Sb", "Sb", "Sb", "Ga", "Ga", "Ga", "Ga", "Ga", "Ga", "Sb", "Sb", "Sb", "Ga", "Ga", "Sb", "Sb", "Ga", "Sb", "Ga", "Ga", "Ga", "Sb", "Sb", "Sb", "Sb", "Sb", "Sb", "Ga", "Ga", "Ga", "Ga", "Ga", "Ta", "Ta", "Ta", "Ta", "Ta", "Ta", "Ta", "Ta", "B", "B", "B", "B", "B", "B", "B", "B", "B", "B", "B", "B", "B", "B", "B", "B", "Ta", "Ta", "Ta", "Ta", "Ta", "Ta", "Ta", "Ta", "Ta", "Ta", "Ta", "Ta", "Ta", "Ta", "Ta", "Ta", "B", "B", "B", "B", "B", "B", "B", "B", "B", "B", "B", "B", "B", "B", "B", "B", "Ta", "Ta", "Ta", "Ta", "Ta", "Ta", "Ta", "Ta"], "cartesian_positions_angstrom": [[-12.456, 1.885, -18.991], [-9.213, 1.885, -18.991], [-2.692, 4.947, -19.044], [-5.97, 4.946, -19.045], [-12.45, 4.95, -18.99], [-9.22, 4.95, -18.989], [-5.963, 1.88, -19.044], [-2.699, 1.88, -19.044], [-7.586, 3.416, -18.233], [-1.078, 0.349, -18.239], [-1.076, 3.416, -18.233], [-7.584, 0.349, -18.239], [-10.835, 3.419, -18.151], [-10.835, 0.354, -18.158], [-4.331, 3.412, -18.258], [-4.331, 0.348, -18.262], [-1.096, 4.948, -17.285], [-7.566, 4.948, -17.283], [-4.33, 4.948, -17.35], [-10.835, 1.891, -17.259], [-7.563, 1.882, -17.312], [-1.1, 1.881, -17.312], [-10.835, 4.956, -17.212], [-4.33, 1.873, -17.329], [-9.163, 3.406, -16.356], [-12.508, 3.406, -16.358], [-9.162, 0.38, -16.374], [-12.508, 0.381, -16.378], [-5.95, 3.422, -16.466], [-2.711, 3.423, -16.466], [-2.706, 0.326, -16.454], [-5.954, 0.328, -16.458], [-4.332, 1.901, -14.85], [-10.848, 5.014, -14.585], [-7.51, 1.933, -14.669], [-1.148, 1.937, -14.664], [-10.838, 1.95, -14.661], [-4.338, 4.984, -14.462], [-0.417, 4.938, -14.031], [-8.289, 4.928, -14.015], [-10.837, 1.687, -11.948], [-2.077, 1.646, -12.045], [-6.588, 1.645, -12.047], [-4.333, 0.125, -12.006], [-8.736, 6.264, -11.665], [0.072, 6.26, -11.674], [-4.334, 4.675, -9.835], [-10.839, 3.103, -9.715], [-8.672, 4.593, -9.668], [-13.004, 4.594, -9.671], [-2.183, 3.114, -9.818], [-6.485, 3.112, -9.82], [-2.188, 1.568, -7.623], [-10.839, 1.53, -7.582], [-6.481, 1.568, -7.623], [-4.335, 6.134, -7.602], [-13.029, 6.168, -7.552], [-8.649, 6.168, -7.55], [0.0, 4.599, -5.42], [-8.672, 4.599, -5.42], [-4.336, 4.599, -5.42], [-10.84, 3.066, -5.42], [-6.504, 3.066, -5.42], [-2.168, 3.066, -5.42], [-10.84, 1.533, -3.252], [-6.504, 1.533, -3.252], [-2.168, 1.533, -3.252], [-8.672, 0.0, -3.252], [-4.336, 0.0, -3.252], [0.0, 0.0, -3.252], [-8.672, 4.599, -1.084], [-4.336, 4.599, -1.084], [0.0, 4.599, -1.084], [-6.504, 3.066, -1.084], [-2.168, 3.066, -1.084], [-10.84, 3.066, -1.084], [-6.504, 1.533, 1.084], [-2.168, 1.533, 1.084], [-10.84, 1.533, 1.084], [-4.336, 0.0, 1.084], [0.0, 0.0, 1.084], [-8.672, 0.0, 1.084], [-4.336, 4.599, 3.252], [0.0, 4.599, 3.252], [-8.672, 4.599, 3.252], [-2.168, 3.066, 3.252], [-10.84, 3.066, 3.252], [-6.504, 3.066, 3.252], [-2.168, 1.533, 5.42], [-10.84, 1.533, 5.42], [-6.504, 1.533, 5.42], [0.0, 0.0, 5.42], [-8.672, 0.0, 5.42], [-4.336, 0.0, 5.42], [-6.523, 3.11, 7.547], [-2.144, 3.11, 7.546], [-10.838, 3.076, 7.596], [-8.691, 4.642, 7.623], [-4.334, 4.604, 7.583], [-12.984, 4.642, 7.623], [-8.684, 0.064, 9.813], [-12.986, 0.064, 9.814], [-6.498, 1.545, 9.672], [-2.165, 1.544, 9.668], [-4.332, 6.188, 9.71], [-10.835, 1.625, 9.83], [-6.431, 3.218, 11.67], [-2.23, 3.221, 11.662], [-10.834, 3.214, 11.998], [-0.08, 4.736, 12.042], [-8.58, 4.738, 12.042], [-4.33, 4.776, 11.943], [-1.769, 1.902, 14.014], [-6.913, 1.911, 14.03], [-10.833, 1.96, 14.457], [-4.325, 5.064, 14.651], [-0.997, 5.05, 14.661], [-7.644, 5.053, 14.657], [-4.333, 1.99, 14.578], [-10.826, 5.013, 14.848], [-9.202, 3.44, 16.445], [-12.449, 3.442, 16.448], [-9.206, 0.405, 16.459], [-12.445, 0.404, 16.459], [-5.991, 3.498, 16.368], [-5.993, 0.392, 16.354], [-2.653, 3.497, 16.364], [-2.65, 0.392, 16.351], [-10.825, 4.99, 17.32], [-4.322, 1.941, 17.207], [-7.594, 4.997, 17.303], [-1.05, 4.997, 17.302], [-4.321, 5.009, 17.252], [-10.825, 1.932, 17.34], [-7.591, 1.933, 17.278], [-1.052, 1.933, 17.275], [-10.826, 3.465, 18.257], [-10.826, 0.397, 18.247], [-4.322, 3.473, 18.157], [-4.322, 0.405, 18.141], [-7.573, 3.467, 18.233], [-7.57, 0.402, 18.223], [-1.07, 3.467, 18.232], [-1.073, 0.402, 18.222], [-9.194, 4.998, 19.036], [-12.458, 4.998, 19.036], [-5.937, 1.938, 18.982], [-2.706, 1.938, 18.98], [-9.188, 1.933, 19.036], [-12.464, 1.933, 19.036], [-5.941, 5.004, 18.983], [-2.702, 5.004, 18.983], [-7.562, 3.47, 20.851], [-4.321, 3.472, 20.84], [-1.081, 3.47, 20.85], [-10.826, 3.469, 20.857], [-7.56, 0.404, 20.851], [-4.321, 0.406, 20.844], [-1.083, 0.404, 20.851], [-10.826, 0.403, 20.856], [-9.19, 5.003, 21.604], [-5.939, 5.005, 21.608], [-2.703, 5.004, 21.608], [-12.462, 5.003, 21.604], [-9.191, 1.937, 21.603], [-5.94, 1.938, 21.606], [-2.703, 1.938, 21.606], [-12.46, 1.937, 21.603], [-9.191, 3.471, 22.628], [-5.94, 3.474, 22.626], [-2.703, 3.474, 22.626], [-12.46, 3.471, 22.628], [-9.19, 0.405, 22.626], [-5.94, 0.406, 22.621], [-2.703, 0.406, 22.621], [-12.462, 0.405, 22.625], [-7.56, 5.004, 23.381], [-4.321, 5.006, 23.391], [-1.083, 5.004, 23.382], [-10.826, 5.003, 23.371], [-7.562, 1.939, 23.378], [-4.321, 1.94, 23.389], [-1.081, 1.94, 23.378], [-10.826, 1.937, 23.376]]}}], "notes_on_the_results": {"notes": ["at electron barriers under 0.20 eV the Fermi level is inside r²SCAN's own conduction band, whose electrons may hold the barrier up", "the search could add or remove atoms at the chemical potentials given, as if from a reservoir, and the interface energy includes what that gained; had the two crystals been their only source, with pure elements left over, the same cells would give 2.39 J/m², or less if those elements reacted in turn", "the calculated gap is 0.2 to 0.4 eV narrower than the measured one"]}, "run_times": ["structure search with the learned potential PET-MAD, 2 runs (184 atoms): 1,198 to 1,274 s each on 16 vCPUs (AMD EPYC, Intel Xeon).", "r²SCAN relaxation in our DFT code (184 atoms): 718 s on 16 vCPUs (AMD EPYC).", "r²SCAN single point in our DFT code (184 atoms): 229 s on 60 vCPUs (AMD EPYC)."]}